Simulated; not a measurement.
{"defect": "a vacancy of O", "passivant": "H and OH", "place": "1.7 Å into the amorphous SiO₂ from interface 1, amorphous InGaZnO₄ under amorphous SiO₂", "stack": "amorphous SiO₂ on amorphous InGaZnO₄ (model 2)", "series": ["the passivants of one O vacancy (at O204, a vacancy of O) in a stack of amorphous SiO₂ on amorphous InGaZnO₄ (model 2), by the passivant", "H and OH at the O vacancy of amorphous SiO₂ in a stack of amorphous SiO₂ on amorphous InGaZnO₄ (model 2), by its depth at interface 1, amorphous InGaZnO₄ under amorphous SiO₂"], "model": "The clean cell has 245 atoms and is 11.0 × 11.0 Å in the plane. It repeats 14 Å of amorphous InGaZnO₄ and 13 Å of amorphous SiO₂, with no vacuum. The periodic stack has 14 Å of amorphous InGaZnO₄ and 13 Å of amorphous SiO₂, with two abrupt interfaces and no hydrogen. Both glasses were melted and quenched together, with walls to keep their cations from mixing, on the learned potential NEP89, and then annealed on the learned potential PET-MAD, while a restraint kept the layers from polarising along the normal. This one was chosen from 8 that r²SCAN relaxed, by their energies, gaps, built-in fields and odd coordinations. r²SCAN aged it by keeping whichever of 280 local disturbances lowered it, and relaxed its atoms and its period at a fixed area. It is one model of many possible local structures.", "method": "Plane-wave PAW DFT in our DFT code, with waves that fade out about a cutoff of 510 eV and end at 561, the one k-point (¼, ¼, ¼) and 0.01 eV of Gaussian smearing. The meta-GGA r²SCAN and the screened hybrid HSE06 each relaxed all the atoms, at a fixed lattice. The learned potential PET-MAD, which knows no charge, relaxed 48 starts of the bare defect and 62 with the passivant, and proposed their forms. Rough neutral single points, and then the relaxed states' orbitals, suggested which charges could be stable with the Fermi level between about -1.3 and 4.2 eV on HSE06's scale below. No charge past ±4 was tried, nor past ±2 in a cell that differs from the clean one only by an O atom or an added H. r²SCAN relaxed the likeliest forms, and any that were built by rule, with the charge +2, +1, 0, −1 or −2 when bare and +2, +1 or 0 with the passivant. In each charge that the bare defect or the passivated one held, it also relaxed any new form among the lowest two that another learned potential found from those forms and 32 or more distortions. For the bare and the passivated defect that search had two rounds, whose starts and forms are counted together, repeats included. The second had more and other distortions, and handed up to twice as many forms to r²SCAN. In the end, in the model of the images, one Gaussian and its dipole were replaced, unless that gave a lower energy, by three Gaussian charges of either sign, at the defect's centre and 4 Å above and below it, which add up to its own and are fitted to the far atoms' potential. The forms were then ranked again. HSE06 relaxed the lowest of them, and further starts. Each charge's lowest state was then solved again with a free spin and a search for lower electronic states. A charge counts only if it stays at the defect, and its periodic images are removed by this study's own solution of Komsa and Pasquarello's model for layered dielectrics. The single points are only of the charges that HSE06 holds. So small a cell can't show a shallow level. A layer's band edges are calculated apart, in the same functional on a k-mesh, and lined up by the potential at its inner atoms. They are the bulk material's, and lack a thin layer's confinement, though a monolayer's are those of the lone sheet. A crystal's have r²SCAN's shift from spin–orbit coupling, which nothing else has, and a glass's lie in the tails of its bands. No energy has vibrations or temperature.", "known_errors": "Against 10 measured activation energies of H₂'s reaction with dangling bonds and of the H's loss, with zero-point terms, HSE06 was 0.35 eV off on average (16% of their size). That missed our marks, but beat predicting no change between like cases. The others' mean misses were: HISS 0.36 eV (17%), r²SCAN 0.39 eV (18%). At the Si and Ge of a channel, its barriers counted from H₂ in the gas were on average 0.33 eV too low (21%), and its energies to free an H atom 0.48 eV too high (18%). Some of the measured barriers count from H₂ dissolved in the oxide, which could move that first error by 0.1 eV (6%) either way. Those are all in Si, SiGe, SiC or SiO₂, and no other material's, passivant's or step's energy was checked. r²SCAN's anharmonic X–H stretches were on average 2.6% from 12 measured ones, some of them on free surfaces. That failed our check, as it did no better between like cases than predicting no change. Against 10 measured levels of dangling bonds at Si and SiC under SiO₂, HSE06 was 0.58 eV off on average (28% of the gap). That failed our check, as it did no better between like cases than predicting no change. On Si its +1/0 levels were on average 0.31 eV too low (28%), and its 0/−1 levels 0.13 eV too high (12%). On SiC those of a C adatom over a second-layer C, which may not be the measured centre, were 2.01 eV too high (62%). Against 46 measured levels of main-group defects in bulk crystals, placed in the middle of such stacks' channels, HSE06 gave a value for 43, and was 0.13 eV off on average (7% of the gap). That missed our marks, but beat predicting no change between like cases. Against 24 measured levels of transition metals placed likewise, HSE06 was 0.18 eV off on average (13% of the gap). That passed our check. Against 9 measured levels in insulators, which are less surely assigned, HSE06 gave a value for 7, and was 0.54 eV off on average (8% of the insulator's calculated gap), mostly too low. That missed our marks, but beat predicting no change between like cases. Against 36 measured valence offsets at insulators, HSE06 was 0.73 eV off on average (36% of their size), mostly too low. That missed our marks, but beat predicting no change between like cases. HSE06's isotropic hyperfine couplings were a median of 22% from 9 measured ones. That missed our marks, but beat predicting no change between like cases. This stack's HSE06 barrier for holes from amorphous InGaZnO₄ into amorphous SiO₂, as a mean over its interfaces, is 0.48 eV (30%) under one laboratory's measurement. A 4×4 k-mesh moved r²SCAN's formation energies of seven defects by up to 0.03 eV (about 1%) in a stack on Si that is 12 Å wide, and a Si vacancy's by 0.18 eV (about 5%) in one of 11 Å. The search for forms had one round unless the method says two, and it can miss a lower one, above all in a glass. After one round, a harder search put some charge over 0.1 eV lower in r²SCAN in 18 of 70 random defects, by 0.55 eV on average (19% of those formation energies) and up to 1.3. After two, a third round did so in 8 of 50 others, by 0.47 eV on average (23% of those formation energies) and up to 1.0. A state with fewer than two unpaired electrons had our DFT code's light search for lower electronic states, and its standard one lowered none of 180 such states. In 139 defects, VASP's r²SCAN levels on the same structures differed by 0.02 eV on average (0.8% of the first layer's HSE06 gap). In 73 cases drawn at random, a wider search from another seed found a passivated form over 0.1 eV lower in r²SCAN for 21, by up to 3.44 eV (74% of its binding energy). In 69 cases, VASP's r²SCAN binding energy on the same structures differed by 0.03 eV on average (0.5%).", "notes": ["In each charge the search preferred forms in which each group stays whole. One with other bonds can be lower.", "Bare: In r²SCAN charge +1 lies 0.48 eV lower, by its relaxation alone, once the defect has moved to a site nearby, which isn't counted here.", "Bare: In HSE06 charge +2 lies 0.31 eV lower, by its relaxation alone, once the defect has moved to a site nearby, which isn't counted here.", "Bare: In HSE06 these atoms have left their sites in the clean stack, by up to 1.8 Å: in charge +2 and +1, O234. The energies and levels of such a charge include that rearrangement.", "Bare: In charge +2 the atoms ended in different forms in HSE06 and r²SCAN, so part of their difference is one of structure.", "Bare: In HSE06's charge +1 the stack has rebonded well beyond the defect, and an atom over 5 Å away has moved by over 1 Å. Its energy and levels include that rearrangement.", "Bare: The defect may have further levels in its own layer's wider gap, since a charge whose orbital lies in the bands of amorphous InGaZnO₄ can't be kept on it here.", "With the passivant: Other charges were tried only in r²SCAN, which gave none that HSE06 took up. This cell can't show a shallow level.", "With the passivant: The defect may have further levels in its own layer's wider gap, since a charge whose orbital lies in the bands of amorphous InGaZnO₄ can't be kept on it here.", "With the passivant: In charge 0 it lies 3.2 Å into the amorphous SiO₂ from interface 1, amorphous InGaZnO₄ under amorphous SiO₂.", "Bare: In HSE06's charge +2 and +1 the atoms that have moved or rebonded reach nearly or right across the cell, so that form may need its own periodic images. "], "conventions": "Edges, levels and orbitals count from each functional's own valence edge of amorphous InGaZnO₄, where that layer comes nearest to the bare defect. A built-in field makes that edge vary with depth, which moves any energy that changes the charge. A binding energy is what it takes to remove the passivant, and a reaction energy is negative where passivation gives energy off. An energy at an edge or at mid-gap has the Fermi level there in amorphous InGaZnO₄, and each defect in its lowest held charge. Atoms keep their numbers in the clean stack, added ones follow those, and z runs across the layers. Each near atom is at its periodic image nearest the defect, so a bond may cross the cell's edge. An IAO charge is an atom's charge in our DFT code's intrinsic atomic orbitals.", "band_edges_eV": {"HSE06": {"amorphous InGaZnO₄": {"valence": 0.0, "conduction": 2.62}, "amorphous SiO₂": {"valence": -1.38, "conduction": 6.1}}, "HISS": {"amorphous InGaZnO₄": {"valence": 0.0, "conduction": 3.55}, "amorphous SiO₂": {"valence": -1.53, "conduction": 7.01}}, "TASK": {"amorphous InGaZnO₄": {"valence": 0.0, "conduction": 2.47}, "amorphous SiO₂": {"valence": -1.6, "conduction": 6.9}}, "r²SCAN": {"amorphous InGaZnO₄": {"valence": 0.0, "conduction": 1.51}, "amorphous SiO₂": {"valence": -1.35, "conduction": 5.01}}}, "binding_energy_eV": {"against a free H atom and a free OH radical": {"with both in charge 0": {"HSE06": 7.91, "HISS": 8.32, "r²SCAN": 8.22}, "at the valence edge": {"HSE06": 3.73, "HISS": 2.82, "r²SCAN": 5.45}, "at mid-gap": {"HSE06": 6.35, "HISS": 6.38, "r²SCAN": 6.96}, "at the conduction edge": {"HSE06": 7.91, "HISS": 8.32, "r²SCAN": 8.22}}}, "reaction_energy_at_mid-gap_eV": {"exchanging atoms with H₂ molecules and O₂ molecules": {"HSE06": -3.69, "HISS": -3.89, "r²SCAN": -4.18}, "from H₂O": {"HSE06": -1.08, "HISS": -1.13, "r²SCAN": -1.7}}, "effect on the gap of amorphous InGaZnO₄": {"bare, it has a deep level in the gap; with the passivant, it is neutral across the gap": ["HSE06", "HISS", "r²SCAN"]}, "lowest_held_charges_as_the_Fermi_level_rises_through_that_gap": {"bare": {"HSE06": ["+2", "0"], "HISS": ["+2", "0"], "TASK": ["+2", "0"], "r²SCAN": ["+2", "0"]}, "passivated": {"HSE06": ["0"], "HISS": ["0"], "r²SCAN": ["0"]}}, "charge_transition_levels_eV": {"bare": {"+2/+1, which are never the lowest together in HSE06": {"HSE06": 2.44, "HISS": 2.97, "TASK": 1.73, "r²SCAN": 1.78}, "+2/0": {"HSE06": 2.09, "HISS": 2.75, "TASK": 1.18, "r²SCAN": 1.38}, "+1/0, which are never the lowest together in HSE06": {"HSE06": 1.74, "HISS": 2.52, "TASK": 0.62, "r²SCAN": 0.98}}, "passivated": "No deep level was found."}, "agreement_of_the_functionals": {"spread_of_the_binding_energy_at_mid-gap": "0.61 eV, or 10% of HSE06's binding energy", "all_give_the_reaction_with_the_elements_one_sign": true, "all_give_one_effect_on_the_gap": true}, "bare_at_mid-gap_in_HSE06": [{"charge": "+2", "net_spin_moment_mu_B": 0, "atoms": [{"atom": "Si164", "bonds_angstrom": {"O237": 1.542, "O95": 1.546, "O210": 1.552}, "bond_angles_degrees": [119.5, 120.1, 120.4], "iao_charge": 1.94, "iao_charge_in_the_clean_stack": 1.85}, {"atom": "Si157", "bonds_angstrom": {"O186": 1.616, "O233": 1.623, "O177": 1.635, "O234": 1.646}, "bond_angles_degrees": [99.3, 104.4, 106.7, 110.0, 114.0, 122.4], "iao_charge": 1.69, "iao_charge_in_the_clean_stack": 1.75}, {"atom": "Ga5", "bonds_angstrom": {"O96": 1.776, "O86": 1.851, "O75": 1.865, "O71": 1.986}, "bond_angles_degrees": [91.7, 100.5, 101.1, 110.4, 111.4, 132.9], "iao_charge": 1.07, "iao_charge_in_the_clean_stack": 1.06}, {"atom": "O234", "bonds_angstrom": {"Si157": 1.646, "Zn44": 1.974, "In29": 2.025}, "bond_angles_degrees": [92.0, 123.3, 139.1], "iao_charge": -1.0, "iao_charge_in_the_clean_stack": -0.92}, {"atom": "In29", "bonds_angstrom": {"O90": 2.012, "O234": 2.025, "O82": 2.076, "O181": 2.077, "O75": 2.454}, "iao_charge": 1.27, "iao_charge_in_the_clean_stack": 1.25}, {"atom": "O224", "bonds_angstrom": {"Si154": 1.636, "Zn44": 1.887, "In32": 2.399}, "bond_angles_degrees": [100.7, 121.7, 133.2], "iao_charge": -1.02, "iao_charge_in_the_clean_stack": -1.04}, {"atom": "In32", "bonds_angstrom": {"O82": 2.044, "O126": 2.057, "O222": 2.181, "O105": 2.252, "O224": 2.399}, "iao_charge": 1.22, "iao_charge_in_the_clean_stack": 1.21}, {"atom": "In34", "bonds_angstrom": {"O98": 1.989, "O78": 2.136, "O183": 2.136, "O222": 2.19, "O192": 2.395}, "iao_charge": 1.29, "iao_charge_in_the_clean_stack": 1.29}], "distances_across_the_defect_angstrom": {"Si164–Si157": 4.53}, "new_bonds_angstrom": {"Ga5–O71": 1.99, "In29–O75": 2.45, "In32–O222": 2.18, "In32–O224": 2.4, "Zn59–O89": 2.13, "Zn59–O131": 2.12, "Si157–O234": 1.65}, "broken_bonds_angstrom": {"Ga5–O234": 3.6, "In29–O224": 3.5, "In32–O234": 3.97, "In34–O82": 3.6, "Zn59–O86": 2.55, "Zn59–O109": 2.96}, "largest_move_of_a_host_atom_angstrom": {"within 5 Å": 1.81, "beyond": 0.98}, "localised_orbitals": [{"eV": 4.32, "spin": "both", "filling": 0.0, "share_on_the_near_atoms": 0.47, "largest_shares": {"Si164": 0.23, "O95": 0.06, "O210": 0.06, "O237": 0.06}}], "included_correction_for_periodic_images_eV": 0.49}], "passivated_in_HSE06": [{"charge": "0", "net_spin_moment_mu_B": 0, "atoms": [{"atom": "H246", "bonds_angstrom": {"Si157": 1.456}, "iao_charge": -0.16}, {"atom": "O247", "bonds_angstrom": {"H248": 0.957, "Si164": 1.617}, "bond_angles_degrees": [124.1], "iao_charge": -0.85}, {"atom": "H248", "bonds_angstrom": {"O247": 0.957}, "iao_charge": 0.43}, {"atom": "Si164", "bonds_angstrom": {"O237": 1.606, "O95": 1.613, "O210": 1.615, "O247": 1.617}, "bond_angles_degrees": [107.0, 107.7, 108.0, 110.4, 111.6, 112.2], "iao_charge": 1.84, "iao_charge_in_the_clean_stack": 1.85}, {"atom": "Si157", "bonds_angstrom": {"H246": 1.456, "O177": 1.628, "O186": 1.638, "O233": 1.652}, "bond_angles_degrees": [106.1, 107.4, 107.5, 109.0, 113.3, 113.7], "iao_charge": 1.48, "iao_charge_in_the_clean_stack": 1.75}], "distances_across_the_defect_angstrom": {"Si164–Si157": 4.33}, "new_bonds_angstrom": {"Si157–H246": 1.46, "Si164–O247": 1.62, "O247–H248": 0.96}, "largest_move_of_a_host_atom_angstrom": {"within 5 Å": 1.26, "beyond": 0.22}, "included_correction_for_periodic_images_eV": 0.0, "near_atoms_angstrom": {"Si164": [0.06, 0.2, 0.69], "O210": [0.2, 0.61, -0.87], "O237": [-0.6, -1.26, 0.82], "O95": [1.54, 0.13, 1.32], "O247": [-0.86, 1.33, 1.39], "Si174": [-0.49, 1.65, -1.89], "H246": [1.12, -1.21, -2.08], "H248": [-1.38, 1.18, 2.18], "O243": [-2.06, 1.73, -1.45], "Si152": [2.2, 0.36, 2.77], "Si157": [0.47, -2.25, -2.86], "O79": [-0.53, 1.2, -3.45], "O177": [-0.24, -3.28, -1.81], "O213": [1.21, 1.28, 3.67], "O186": [-0.7, -1.69, -3.86], "O203": [1.21, 3.52, 2.17], "Si167": [0.68, 2.8, 3.57], "O132": [-0.92, 2.82, 3.88], "O197": [-3.36, -1.01, 3.41], "O76": [2.07, -0.03, -4.47], "O233": [1.59, -2.98, -3.83], "O114": [-1.31, -0.89, 4.96], "Zn56": [1.88, -1.66, -5.41]}}], "hydrogen's_vibrations_in_r²SCAN": {"charge": "0", "stretches_with_only_that_bond's_atoms_moving_per_cm": [{"bond": "Si157–H246", "length_angstrom": 1.456, "with_H": {"harmonic": 2372, "anharmonic_fundamental": 2310}, "with_D": {"harmonic": 1707, "anharmonic_fundamental": 1674}}, {"bond": "O247–H248", "length_angstrom": 0.96, "with_H": {"harmonic": 3848, "anharmonic_fundamental": 3682}, "with_D": {"harmonic": 2801, "anharmonic_fundamental": 2712}}]}, "higher_forms_with_the_passivant": {"charge 0": {"r²SCAN": [{"eV_higher": 0.08, "net_spin_moment_mu_B": 0, "new_bonds_angstrom": {"Si157–H246": 1.46, "Si164–O247": 1.62, "O247–H248": 0.96}}, {"eV_higher": 0.15, "net_spin_moment_mu_B": 0, "new_bonds_angstrom": {"Si157–O247": 1.61, "Si164–H246": 1.47, "O247–H248": 0.97}}, {"eV_higher": 0.22, "net_spin_moment_mu_B": 0, "new_bonds_angstrom": {"Si157–O247": 1.61, "Si164–H246": 1.47, "O247–H248": 0.97}}]}}, "charges_tried_and_not_held_with_the_passivant": {"r²SCAN": {"+2": "a hole lay in the stack's own filled states, wholly or in part", "+1": "a hole lay in the stack's own filled states, wholly or in part"}}, "run_times": ["r²SCAN relaxation in our DFT code, 31 runs (244 to 247 atoms): 64 to 1,156 s each on 16 vCPUs (AMD EPYC, AMD EPYC 9755, AMD EPYC 9R45, Intel Xeon, Intel Xeon 6975P-C).", "search of the defect's forms with the learned potential PET-MAD, 4 runs (244 to 247 atoms): 276 to 558 s each on 16 vCPUs (AMD EPYC, Intel Xeon).", "r²SCAN single point with a search for lower states in our DFT code, 5 runs (244 to 247 atoms): 119 to 392 s each on 16 vCPUs (AMD EPYC, AMD EPYC 9755, Intel Xeon).", "r²SCAN rough single points on the proposed forms in our DFT code, 9 runs (244 to 247 atoms): 39 to 220 s each on 16 vCPUs (AMD EPYC, AMD EPYC 9755, AMD EPYC 9R45, Intel Xeon, Intel Xeon 6975P-C).", "relaxations with a learned potential, and not DFT, 8 runs (244 to 247 atoms): 7 to 18 s each on one shared H100.", "HSE06 relaxation in our DFT code, 2 runs (245 to 247 atoms): 499 to 783 s each on 16 vCPUs (AMD EPYC, AMD EPYC 9755).", "HSE06 single point with a search for lower states in our DFT code, 4 runs (244 to 245 atoms): 36 to 39 s each on one H200.", "HSE06 relaxation in our DFT code, 4 runs (244 atoms): 16 to 37 s each on one H200.", "HSE06 single point with a search for lower states in our DFT code (247 atoms): 607 s on 32 vCPUs (AMD EPYC).", "r²SCAN single point with a search for lower states in our DFT code (244 atoms): 12 s on one H100.", "HISS single point with a search for lower states in our DFT code, 4 runs (244 to 245 atoms): 52 to 73 s each on one H200.", "TASK single point with a search for lower states in our DFT code, 4 runs (244 to 245 atoms): 170 to 299 s each on 16 vCPUs (AMD EPYC).", "HISS single point with a search for lower states in our DFT code (247 atoms): 933 s on 32 vCPUs (Intel Xeon).", "r²SCAN displacements of hydrogen in our DFT code (247 atoms): 901 s on 16 vCPUs (Intel Xeon)."]}